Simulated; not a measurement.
{"formula": "NbNiTeSe", "space_group": "Pmna", "property": "orbital make-up of the electronic states", "method": {"name": "r²SCAN+rVV10, with Löwdin's projections of the states", "program": "our DFT code", "known_error": "In our tests on 61 crystals, our DFT code and VASP agreed within 0.05 eV on a centre and 1 point on a share nine times in ten, but another choice of orbitals often changes a share by 10 to 60% of itself, and typically moves a centre by 0.1 eV, or by 0.3 for an early metal's d and 0.7 for a metal's p."}, "notes": ["Our DFT code projects the states on free atoms' orbitals, made orthogonal by Löwdin's method, and our own script averages over energy, so counts and shares are approximate.", "A shell's centre is the mean energy of the middle 80% of its filled states, over all its element's atoms, and its marks are the means around their 10% and 90% points. Its count includes its share of the bonds, so a formally empty shell has one too.", "Energies are from the Fermi level, and states are counted down to −12 eV, or −17 for Nb 4d, Te 5s, Te 5p and Se 4p. A shell may have gaps between its marks, so its centre is a mean and needn't be a level. Weight in a distant band can pull a mark far out, and the centre too.", "Densities of states are of both spins, and are converged to about 5%, except beside narrow peaks and in dips. Those at the Fermi level are averaged over about 0.1 eV, so beside a steep edge they take in its tail.", "The rest of the states lies in shells that aren't named, such as most elements' outer s, or in no orbital, as between the atoms. Most metals' empty p shells aren't projected on, so their neighbours' counts and shares take in part of that weight.", "These states are calculated without spin–orbit coupling, which would split Se 4p and Te 5p."], "structure": {"cell": {"a": 7.826, "b": 6.899, "c": 6.231}, "sites": [["Ni", "4h", 0, 0.1234, 0.1449], ["Nb", "4e", 0.2973, 0, 0], ["Te", "4h", 0, 0.2406, 0.7522], ["Se", "4g", 0.25, 0.3009, 0.25]], "relaxed_in": "r²SCAN+rVV10", "starting_structure": "a calculated one, made by putting other elements into a structure from the Materials Project or the Crystallography Open Database and relaxing it with the learned potential PET-OMat"}, "values": {"filled_shells": {"Ni 3d": {"electrons_per_atom": 8.8, "centre_eV": -2.11, "lower_mark_eV": -4.1, "upper_mark_eV": -0.8}, "Nb 4d": {"electrons_per_atom": 4.3, "centre_eV": -2.91, "lower_mark_eV": -7.2, "upper_mark_eV": -0.5}, "Te 5s": {"electrons_per_atom": 1.8, "centre_eV": -11.87, "lower_mark_eV": -12.4, "upper_mark_eV": -6.9}, "Te 5p": {"electrons_per_atom": 4.1, "centre_eV": -3.74, "lower_mark_eV": -5.8, "upper_mark_eV": -1.1}, "Se 4p": {"electrons_per_atom": 4.5, "centre_eV": -3.74, "lower_mark_eV": -5.7, "upper_mark_eV": -1.2}}, "states_at_the_fermi_level_per_eV_per_atom": 0.42, "mean_states_per_eV_per_atom_in_ranges_from_the_fermi_level": {"−1.5 to 0 eV": 0.91, "−0.3 to 0 eV": 0.62, "0 to 0.3 eV": 0.36, "0 to 1.5 eV": 0.44}, "shares_at_the_fermi_level_percent": {"Nb 4d": 51, "Ni 3d": 26, "Te 5p": 10, "Se 4p": 8, "Te 5s": 1, "the rest": 4}, "states_at_the_fermi_level_per_eV_per_atom_of_its_element": {"Ni 3d": 0.44, "Nb 4d": 0.86, "Te 5s": 0.009, "Te 5p": 0.17, "Se 4p": 0.14}}, "ground_state": {"method": "r²SCAN+rVV10", "program": "our DFT code", "energy_above_hull_meV_per_atom": 38, "magnetic_order": "none"}, "notes_on_the_results": {"notes": ["Within 1.5 eV of the Fermi level the density of states, per eV and atom and averaged over about 0.1 eV, is highest (1.40) at −0.90 eV. It stays above half of that from −2.68 to −0.58 eV, which reaches beyond those 1.5 eV. Within 1.5 eV of the Fermi level it is lowest (0.25) at +0.70 eV."]}, "run_times": {"this_property": ["Our DFT code, r²SCAN+rVV10 single point with density of states (16 atoms, 150 k-points, 990-point k-mesh for the density of states): 86 s on 16 vCPUs (Intel Xeon)."]}}